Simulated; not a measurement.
{"formula": "Na2LiP", "space_group": "P6_3/mmc", "property": "orbital make-up of the electronic states", "method": {"name": "r²SCAN, with Löwdin's projections of the states", "program": "our DFT code", "known_error": "In our tests on 61 crystals, our DFT code and VASP agreed within 0.05 eV on a centre and 1 point on a share nine times in ten, but another choice of orbitals often changes a share by 10 to 60% of itself, and typically moves a centre by 0.1 eV, or by 0.3 for an early metal's d and 0.7 for a metal's p."}, "notes": ["Our DFT code projects the states on free atoms' orbitals, made orthogonal by Löwdin's method, and our own script averages over energy, so counts and shares are approximate.", "A shell's centre is the mean energy of the middle 80% of its filled states, over all its element's atoms, and its marks are the means around their 10% and 90% points. Its count includes its share of the bonds, so a formally empty shell has one too.", "Energies are from the valence-band top, and states are counted down to −17 eV. A shell may have gaps between its marks, so its centre is a mean and needn't be a level. Weight in a distant band can pull a mark far out, and the centre too.", "The shares of the highest filled and the lowest empty state are means over any states that are degenerate with them. Those within 0.3 eV can differ, since a flatter band nearby can outweigh that state.", "The remaining notes are on the crystal's structure and ground state.", "The gap in r²SCAN is typically 20 to 30% too narrow, by our tests."], "caution": "Some of these results are doubtful; see the notes after them.", "structure": {"cell": {"a": 4.548, "c": 8.923}, "sites": [["Na", "4f", "1/3", "2/3", 0.5862], ["Li", "2b", 0, 0, 0.25], ["P", "2c", "1/3", "2/3", 0.25]], "relaxed_in": "r²SCAN", "starting_structure": "a calculated one, made by putting other elements into a structure from the Materials Project or the Crystallography Open Database and relaxing it with the learned potential PET-OMat"}, "values": {"filled_shells": {"P 3p": {"electrons_per_atom": 4.8, "centre_eV": -1.05, "lower_mark_eV": -2.1, "upper_mark_eV": -0.4}}, "shares_within_0.3_eV_of_the_valence_band_top_percent": {"P 3p": 95, "the rest": 5}, "shares_within_0.3_eV_of_the_conduction_band_bottom_percent": {"P 3p": 9, "the rest": 91}, "shares_of_the_highest_filled_state_percent": {"P 3p": 96, "the rest": 4}, "shares_of_the_lowest_empty_state_percent": {"the rest": 100}}, "ground_state": {"method": "r²SCAN", "program": "our DFT code", "energy_above_hull_meV_per_atom": 0, "magnetic_order": "none"}, "notes_on_the_results": {"notes": ["The rest of the states lies in shells that aren't named, such as most elements' outer s, or in no orbital, as between the atoms. At the conduction-band bottom it is so large that the named shells are a poor description. Most metals' empty p shells aren't projected on, so their neighbours' counts and shares take in part of that weight."]}, "run_times": {"this_property": ["Our DFT code, r²SCAN single point with density of states (8 atoms, 147 k-points, 1,372-point k-mesh for the density of states): 4 s on 16 vCPUs (AMD EPYC)."]}}